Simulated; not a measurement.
{"material": "amorphous SiO₂/largely crystalline HfO₂ with an oxide layer of 50% Pa and 50% Ti, at 3.6×10¹⁴ cations/cm²", "family": "thinner and thicker dipole layers between amorphous silica and largely crystalline hafnia", "design": {"dopant": "Pa", "codopant": "Ti", "share": 50, "cations": 4}, "added_cations_1e14_per_cm2": {"Pa": 1.81, "Ti": 1.81}, "method": "Learned potentials made this structure. NEP89 quenched the two films, and PET-MAD relaxed them, and then, with every mass set to 25 u, melted the middle of the stack at 5000 K, held it at 3200 K for 4.5 ps, cooled it to 1400 K in 9 ps and then to 100 K, and relaxed it. r²SCAN at 500 eV (PAW, Γ point, dipole correction) then relaxed it for up to 12 steps, towards 0.12 eV/Å. Atoms tagged 0 stayed where the potentials put them, and those tagged 2 moved as one body. The undoped stacks' and crystalline oxides' values were calculated beforehand in the DFT code, with the same PAW files. A threshold shift is the vacuum step of a blank, which is the same stack with a layer of HfO₂, less this stack's. The blank's layer has as many cations as this one. What HSE06 adds to the blank is taken from a blank with eight. No cell was tested for whether bonds still join the silica to the hafnia.", "check_against_measurements": "At this dose the method failed its check. With La, Al and Y, mean shifts from the blank were 0.165 V off, where predicting no shift gives 0.166, though the three came out in the measured order. From the stack with no layer, which wasn't the check's zero, they were 0.05 V off. The measured values were interpolated or scaled from other doses, and the other elements and quantities are unchecked at this one. No measured shift was compared for Pa. Measured with Ti alone, in other stacks: about +0.25 V for 1 nm of its oxide (Maeng et al., Applied Physics Letters 96, 082905, 2010).", "limits": "There is no silicon channel, gate metal or fixed charge, and the layer was put at the interface by hand. The potentials have no explicit long-range electrostatics. PET-MAD's energies favour large dipoles more than r²SCAN's do, so it probably exaggerates differences between layers. The slab's free faces can set its gap. The melt's height is fixed by an assumed volume for each oxide, which the added thickness mostly repeats.", "note": "This is one small glass. Its step scatters from glass to glass by 0.6 to 1.2 V, depending on the layer, so only the mean of many is a prediction. A state's shares are as the DFT code divides it among the atoms, and another division would give other shares.", "zero_of_the_shifts": "The blank only adds HfO₂ to HfO₂, which should shift nothing, yet its vacuum step lies 0.21 ± 0.05 V from that of the stack with no layer, for an unknown cause. So the zero of these shifts is unsure by about that much, and those from the blank were mostly more negative than the measured ones. This layer's mean shift is negative from the blank and positive from the stack with no layer, so the calculation doesn't show which way it moves a threshold.", "threshold_shift_of_all_cells_V": {"mean": -0.113, "standard_error": 0.058, "cells": 128, "mean_from_the_stack_with_no_layer": 0.1}, "r2SCAN": {"vacuum_step_hafnia_less_silica_eV": -1.288, "slab_gap_eV": 3.388, "highest_filled_state_shares": {"O": 0.9, "Si": 0.0, "Hf": 0.03, "Pa": 0.0, "Ti": 0.06}, "lowest_empty_state_shares": {"O": 0.12, "Si": 0.0, "Hf": 0.0, "Pa": 0.87, "Ti": 0.0}, "threshold_shift_V": -0.554, "largest_force_left_eV_per_angstrom": 0.034, "dopants": {"Pa": {"effective_coordination_number": 4.78, "oxygen_bond_angstrom": 2.128, "share_of_its_oxygens_on_Si": 0.33, "share_of_its_oxygens_on_Hf": 0.56}, "Ti": {"effective_coordination_number": 4.49, "oxygen_bond_angstrom": 1.889, "share_of_its_oxygens_on_Si": 0.0, "share_of_its_oxygens_on_Hf": 0.89}}, "Si_O_Si_bridges": 46, "oxygens_on_one_Si": 4, "O_O_bonds": 0}, "structure_from_the_learned_potentials": {"cell_angstrom": [10.5, 10.5, 28.0], "elements": "O Si O Si O O O Si Si Si Si O O O O O O O Si O O O O O O O O Si Si O O O Si Si Si Si O O O O O Si O Si Si O O Si O O O Si Si Si O O Si O O O O O O O O O O Si Si O O Si O O O Hf Hf O O O O Hf Hf O O Hf O O O Hf Hf O Hf O O O O O O Hf Hf Hf O Hf Hf O O O O O O O O O Hf Hf Hf O O O O Hf Hf O O O Hf O O Hf O Hf Hf O Hf O O O O Hf O O O O O O O O Pa O O O O Ti Ti Pa O", "tags": "0001110010001000011100110010001011000011000011100001111111001111101111101221112211222212211111211122221112111111111222212222221111212121221222221111111111111", "positions_angstrom": [[5.39, 8.342, 5.818], [2.246, 3.444, 5.901], [2.34, 6.485, 7.885], [2.315, 8.954, 11.539], [9.055, 5.217, 10.658], [6.108, 9.174, 13.044], [1.194, 2.421, 5.184], [0.856, 8.887, 6.4], [7.754, 4.446, 10.067], [4.861, 2.137, 6.516], [2.404, 6.354, 6.256], [0.125, 1.775, 7.509], [9.542, 9.658, 10.458], [1.341, 10.381, 5.962], [5.27, 7.155, 8.133], [6.27, 3.005, 6.528], [5.158, 4.375, 8.376], [3.154, 3.645, 9.868], [1.585, 1.317, 11.241], [5.537, 6.716, 12.522], [3.773, 2.955, 5.609], [7.704, 4.504, 8.412], [10.383, 10.41, 14.74], [3.889, 4.794, 12.009], [3.962, 6.274, 5.888], [1.108, 8.76, 7.997], [2.362, 8.07, 10.169], [6.443, 4.4, 7.381], [5.823, 9.786, 6.431], [7.312, 9.922, 5.842], [7.235, 0.376, 10.109], [1.628, 7.661, 5.661], [5.496, 5.165, 12.093], [6.804, 1.749, 10.833], [0.986, 2.712, 8.489], [5.941, 8.342, 8.989], [6.418, 5.698, 6.388], [5.719, 9.681, 8.06], [2.566, 0.042, 11.249], [0.814, 8.866, 12.217], [4.353, 1.982, 8.067], [0.433, 1.247, 6.005], [5.031, 0.62, 5.958], [8.786, 10.09, 6.395], [10.01, 9.856, 12.005], [5.305, 8.443, 10.489], [3.572, 8.479, 12.438], [1.553, 7.498, 8.899], [9.752, 8.802, 6.132], [9.444, 0.815, 5.543], [1.853, 4.984, 5.566], [2.634, 4.046, 11.353], [0.087, 5.182, 10.135], [5.16, 8.229, 12.114], [0.22, 0.876, 12.063], [2.152, 2.625, 12.077], [7.396, 9.503, 14.001], [5.395, 2.392, 10.338], [0.121, 3.906, 9.136], [8.699, 10.322, 8.01], [7.551, 8.346, 9.26], [6.392, 5.076, 10.715], [6.134, 4.146, 13.14], [0.307, 6.621, 9.44], [1.362, 1.712, 9.705], [2.088, 3.343, 7.5], [1.294, 4.962, 11.226], [8.274, 9.807, 9.467], [4.519, 3.12, 9.189], [7.914, 2.894, 10.525], [6.685, 1.478, 12.413], [5.295, 6.881, 6.531], [2.265, 1.052, 15.309], [7.835, 0.575, 22.812], [7.507, 9.325, 20.999], [4.878, 5.912, 18.693], [7.322, 0.53, 17.405], [8.797, 7.606, 18.906], [10.276, 0.58, 22.761], [4.978, 9.331, 20.803], [7.184, 0.359, 14.951], [9.994, 8.628, 15.425], [1.145, 4.075, 21.288], [2.584, 4.074, 22.814], [5.025, 7.579, 22.761], [8.981, 5.825, 22.388], [9.228, 6.513, 16.714], [7.835, 4.075, 22.816], [2.258, 2.325, 21.0], [9.934, 2.271, 18.615], [7.446, 7.656, 17.318], [3.012, 2.61, 17.375], [7.264, 3.918, 17.374], [0.706, 4.116, 14.928], [2.585, 0.574, 22.814], [8.448, 2.209, 17.093], [7.833, 8.326, 15.041], [0.893, 7.581, 19.095], [7.507, 2.326, 21.0], [3.73, 5.824, 22.389], [3.73, 9.323, 22.388], [6.395, 4.076, 21.289], [0.977, 5.594, 17.316], [10.0, 5.912, 18.658], [9.977, 9.384, 18.737], [2.257, 9.325, 20.999], [8.891, 4.203, 18.586], [3.664, 7.576, 18.955], [6.41, 5.871, 17.25], [0.916, 3.936, 19.136], [3.628, 4.204, 19.177], [6.117, 0.611, 19.095], [8.706, 9.649, 12.946], [6.169, 7.608, 19.114], [4.652, 2.354, 18.703], [1.144, 0.575, 21.288], [8.981, 2.325, 22.389], [10.276, 4.08, 22.758], [10.23, 2.332, 20.804], [9.178, 2.464, 13.833], [7.836, 7.575, 22.813], [1.145, 7.575, 21.286], [8.98, 9.325, 22.388], [2.585, 7.573, 22.812], [10.229, 9.334, 20.802], [10.228, 5.834, 20.802], [4.718, 9.322, 18.654], [5.931, 2.287, 17.075], [0.868, 0.575, 19.12], [2.186, 7.567, 17.449], [2.257, 5.823, 20.999], [2.127, 0.568, 17.314], [6.394, 7.575, 21.288], [3.612, 0.6, 18.789], [6.394, 0.574, 21.287], [1.271, 7.405, 15.603], [7.508, 5.824, 21.002], [10.276, 7.58, 22.758], [9.891, 6.888, 14.211], [3.73, 2.324, 22.39], [4.98, 2.331, 20.805], [5.025, 4.079, 22.76], [5.026, 0.576, 22.76], [4.978, 5.834, 20.804], [3.416, 5.767, 17.222], [8.781, 0.56, 18.937], [8.731, 9.403, 17.058], [6.138, 9.286, 17.188], [0.548, 1.961, 14.661], [0.752, 9.321, 17.151], [3.28, 9.272, 17.119], [0.504, 1.916, 16.972], [7.541, 4.118, 15.422], [0.135, 5.853, 15.395], [2.356, 4.25, 17.873], [7.126, 2.564, 14.185], [6.099, 4.027, 19.111]]}, "structure_after_r2SCAN": {"cell_angstrom": [10.5, 10.5, 28.0], "elements": "O Si O Si O O O Si Si Si Si O O O O O O O Si O O O O O O O O Si Si O O O Si Si Si Si O O O O O Si O Si Si O O Si O O O Si Si Si O O Si O O O O O O O O O O Si Si O O Si O O O Hf Hf O O O O Hf Hf O O Hf O O O Hf Hf O Hf O O O O O O Hf Hf Hf O Hf Hf O O O O O O O O O Hf Hf Hf O O O O Hf Hf O O O Hf O O Hf O Hf Hf O Hf O O O O Hf O O O O O O O O Pa O O O O Ti Ti Pa O", "tags": "0001110010001000011100110010001011000011000011100001111111001111101111101221112211222212211111211122221112111111111222212222221111212121221222221111111111111", "positions_angstrom": [[5.39, 8.342, 5.818], [2.246, 3.444, 5.901], [2.34, 6.485, 7.885], [2.455, 8.921, 11.48], [9.062, 5.191, 10.672], [6.243, 9.119, 13.028], [1.194, 2.421, 5.184], [0.856, 8.887, 6.4], [7.77, 4.417, 10.06], [4.861, 2.137, 6.516], [2.404, 6.354, 6.256], [0.125, 1.775, 7.509], [9.65, 9.567, 10.34], [1.341, 10.381, 5.962], [5.27, 7.155, 8.133], [6.27, 3.005, 6.528], [5.158, 4.375, 8.376], [3.21, 3.655, 9.884], [1.722, 1.262, 11.128], [5.606, 6.673, 12.532], [3.773, 2.955, 5.609], [7.704, 4.504, 8.412], [10.718, 10.357, 14.389], [3.903, 4.786, 12.052], [3.962, 6.274, 5.888], [1.108, 8.76, 7.997], [2.467, 8.04, 10.114], [6.443, 4.4, 7.381], [5.823, 9.786, 6.431], [7.312, 9.922, 5.842], [7.297, 0.311, 10.131], [1.628, 7.661, 5.661], [5.524, 5.116, 12.13], [6.861, 1.708, 10.8], [0.986, 2.712, 8.489], [5.941, 8.342, 8.989], [6.418, 5.698, 6.388], [5.719, 9.681, 8.06], [2.719, 0.006, 11.164], [0.944, 8.831, 12.116], [4.353, 1.982, 8.067], [0.433, 1.247, 6.005], [5.031, 0.62, 5.958], [8.786, 10.09, 6.395], [10.145, 9.808, 11.869], [5.356, 8.426, 10.502], [3.67, 8.458, 12.436], [1.553, 7.498, 8.899], [9.752, 8.802, 6.132], [9.444, 0.815, 5.543], [1.853, 4.984, 5.566], [2.673, 4.032, 11.36], [0.098, 5.167, 10.16], [5.257, 8.192, 12.123], [0.329, 0.832, 11.872], [2.234, 2.558, 12.029], [7.608, 9.432, 13.882], [5.444, 2.341, 10.308], [0.121, 3.906, 9.136], [8.699, 10.322, 8.01], [7.56, 8.312, 9.223], [6.403, 4.998, 10.741], [6.126, 4.079, 13.18], [0.335, 6.617, 9.491], [1.501, 1.694, 9.62], [2.088, 3.343, 7.5], [1.304, 4.899, 11.244], [8.316, 9.748, 9.448], [4.555, 3.106, 9.19], [7.964, 2.852, 10.457], [6.792, 1.477, 12.387], [5.295, 6.881, 6.531], [2.603, 1.025, 14.912], [8.335, 0.57, 22.436], [8.007, 9.32, 20.622], [5.336, 5.908, 18.324], [7.82, 0.508, 17.06], [9.284, 7.608, 18.567], [10.776, 0.575, 22.385], [5.478, 9.326, 20.426], [7.504, 0.299, 14.819], [10.412, 8.585, 15.089], [1.644, 4.07, 20.911], [3.084, 4.069, 22.437], [5.525, 7.575, 22.384], [9.481, 5.82, 22.011], [9.698, 6.508, 16.385], [8.335, 4.07, 22.44], [2.758, 2.32, 20.623], [10.422, 2.265, 18.271], [7.897, 7.645, 16.986], [3.521, 2.597, 16.962], [7.784, 3.964, 17.076], [1.056, 4.105, 14.531], [3.085, 0.569, 22.437], [8.912, 2.222, 16.781], [8.13, 8.226, 14.841], [1.394, 7.572, 18.704], [8.007, 2.322, 20.624], [4.229, 5.82, 22.012], [4.23, 9.319, 22.011], [6.894, 4.072, 20.912], [1.451, 5.566, 16.926], [10.501, 5.937, 18.299], [10.473, 9.375, 18.37], [2.757, 9.32, 20.623], [9.41, 4.217, 18.26], [4.123, 7.563, 18.566], [6.872, 5.864, 16.916], [1.434, 3.907, 18.759], [4.118, 4.187, 18.779], [6.594, 0.663, 18.713], [8.832, 9.59, 12.77], [6.628, 7.591, 18.766], [5.15, 2.349, 18.308], [1.644, 0.57, 20.912], [9.481, 2.321, 22.013], [10.776, 4.076, 22.381], [10.73, 2.327, 20.427], [9.389, 2.325, 13.717], [8.336, 7.57, 22.436], [1.645, 7.57, 20.909], [9.48, 9.32, 22.012], [3.085, 7.569, 22.435], [10.729, 9.329, 20.425], [10.728, 5.829, 20.426], [5.168, 9.313, 18.298], [6.418, 2.354, 16.632], [1.366, 0.567, 18.735], [2.662, 7.554, 17.031], [2.757, 5.819, 20.622], [2.604, 0.56, 16.914], [6.894, 7.57, 20.911], [4.095, 0.604, 18.385], [6.894, 0.57, 20.91], [1.685, 7.387, 15.208], [8.007, 5.819, 20.625], [10.776, 7.575, 22.382], [10.243, 6.852, 13.873], [4.23, 2.319, 22.013], [5.48, 2.326, 20.428], [5.525, 4.074, 22.384], [5.526, 0.572, 22.383], [5.478, 5.829, 20.427], [3.891, 5.757, 16.831], [9.283, 0.546, 18.586], [9.201, 9.39, 16.716], [6.603, 9.277, 16.896], [0.854, 1.932, 14.35], [1.223, 9.3, 16.759], [3.749, 9.262, 16.736], [0.96, 1.923, 16.609], [8.016, 4.171, 15.115], [0.542, 5.819, 15.026], [2.835, 4.23, 17.475], [7.351, 2.567, 14.102], [6.591, 4.01, 18.754]]}, "run_times": ["melt and quench of 2 cells with the learned potential PET-MAD, 64 runs (157 atoms): 2,881 to 5,072 s each on 4 vCPUs (AMD EPYC, Intel Xeon).", "r²SCAN relaxation, 128 runs (157 atoms): 194 to 1,286 s each on 16 vCPUs (AMD EPYC, Intel Xeon).", "HSE06 single point, 4 runs (157 atoms): 409 to 692 s each on 16 vCPUs (AMD EPYC)."]}